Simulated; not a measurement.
{"formula": "KIrCl4", "space_group": "C2/c", "property": "spin–orbit splittings at the band edges", "method": {"name": "r²SCAN with spin–orbit coupling", "program": "dft", "known_error": "In our tests on 11 semiconductors with no atom heavier than tellurium, r²SCAN's split-off energies were typically 5% under the measured ones (in Carrier and Wei, arXiv:cond-mat/0403409), while its gaps are usually too narrow, and its spin splittings have had only one test against measurement (Sakano et al., arXiv:1205.3005)."}, "notes": ["The bands, and so the gap, were made self-consistent with spin–orbit coupling, with no atom moved.", "The crystal has an inversion, which with time reversal keeps every level twofold, so no band's spins are split.", "Coordinates of k are in the reciprocal axes of the conventional cell.", "The remaining notes are on the crystal's structure and ground state.", "In our tests on compounds of Rh, Ir, Pd, Pt or Au with oxygen or a halogen, the gap in r²SCAN+rVV10 was typically 30 to 50% narrower than HSE06's, which may itself be too wide.", "With spin–orbit coupling a gap in r²SCAN+rVV10 is usually too narrow, so it needn't be nearer the real one than the gap without."], "caution": "The crystal's structure or ground state is in some doubt; see the notes after the results.", "structure": {"cell": {"a": 9.293, "b": 13.048, "c": 6.153, "beta": 112.64}, "sites": [["K", "4e", 0, 0.1899, 0.25], ["Ir", "4e", 0, 0.5652, 0.25], ["Cl", "8f", 0.1505, 0.438, 0.1593], ["Cl", "8f", 0.1608, 0.3079, 0.6994]], "relaxed_in": "r²SCAN+rVV10", "starting_structure": "a calculated one from the Alexandria database"}, "values": {"r²SCAN_gap_without_the_coupling_eV": 2.36, "r²SCAN_gap_with_the_coupling_eV": 2.25, "valence_top_at": "near k = (0.5, 0, 0.08)", "conduction_bottom_at": "near k = (0.17, 0.08, 0.38)", "valence_spin_splitting_meV": 0, "valence_spin_splitting_coefficient_α_eV_Å": 0, "conduction_spin_splitting_meV": 0, "conduction_spin_splitting_coefficient_α_eV_Å": 0}, "ground_state": {"method": "r²SCAN+rVV10", "program": "dft", "energy_above_hull_meV_per_atom": 64, "magnetic_order": "none"}, "notes_on_the_results": {"notes": ["Without the coupling, the valence edge at the zone-boundary point k = (0.5, 0.5, 0) has three levels within 200 meV. With it, the second pair of levels there lies 75 meV lower than the first, and the third 496 meV lower. The closest fit to one threefold level has a split-off energy of 437 meV. That doesn't count as a value, since without the coupling another level lies only 99 meV beyond them, and may be among those pairs.", "Without the coupling, the conduction edge isn't a threefold level that lies clear of the other bands, so it gets no split-off energy.", "The remaining notes are on the crystal's structure and ground state.", "The crystal's relaxation moved far from the starting structure."]}, "run_times": {"this_property": ["r²SCAN single point, 2 runs (12 atoms): 15 s (24 k-points) and 28 s (120 k-points) on 4 vCPUs (Intel Xeon).", "r²SCAN single point with band energies, 2 runs (12 atoms, 24 k-points): 5 s (bands at 92 k-points) and 10 s (bands at 58 k-points) on 16 vCPUs.", "r²SCAN+SOC single point with band energies (12 atoms, 24 k-points, with a search for the band edges over many further k-points): 23 s on 16 vCPUs (Intel Xeon).", "Together these used 13 vCPU-minutes."]}}